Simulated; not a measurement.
{"formula": "PbInSe2Br", "space_group": "P2_1/m", "property": "relaxed structure and formation energy", "method": {"name": "r²SCAN+rVV10", "program": "dft", "known_error": "On layered crystals in our tests, it missed measured formation enthalpies by 0.08 eV per atom and volumes by 1.9% on average. Its competing phases and elements may have used any of our builds. Put on one zero, their energies agreed within 0.13 meV per atom in nine of ten, but about one magnetic run in fifty ended in another state."}, "notes": ["The values with spin–orbit coupling rest on a further run, with no atom moved. All the others leave it out. In our tests on four compounds of Pb, formation energies lay 0.12 eV per atom below measured enthalpies on average without the coupling, and 0.03 below with it.", "The hull is built from a list of measured and predicted phases of these elements, in the same method. Most of those were relaxed by a learned potential and then loosely by DFT, which in a few left the potential's cell as it was.", "Without spin–orbit coupling, which lowers free atoms of Tl, Pb, Bi and Po, the cohesive energy is too high.", "A label such as Se1 counts that element's sites, in the structure's order.", "Our list of phases has no other structure of this formula, so none was compared."], "caution": "Some of these results are doubtful; see the notes after them.", "values": {"formation_energy_eV_per_atom": -0.72, "energy_above_hull_meV_per_atom": 72, "cohesive_energy_eV_per_atom": 3.25, "band_gap_eV": 1.39, "gap_is_direct": false, "least_direct_gap_eV": 1.79, "density_g_per_cm3": 6.09, "volume_Å3_per_atom": 30.53, "magnetic_order": "none", "formation_energy_with_spin_orbit_eV_per_atom": -0.679, "band_gap_with_spin_orbit_eV": 1.32, "least_direct_gap_with_spin_orbit_eV": 1.67, "dimensions_of_bonding": 2, "is_polar": false, "nearest_neighbours_Å": {"In–Se": 2.56, "In–Br": 2.57, "Pb–Se": 2.89}, "neighbours": {"Pb": "4 Se (2 at 2.89 and 2 at 3.05 Å) and 1 Br at 3.36 Å [2 more Br at 3.95 Å]", "In": "4 Se (1 at 2.56, 1 at 2.58 and 2 at 2.92 Å) and 1 Br at 2.57 Å", "Se1": "1 In at 2.58 Å and 3 Pb (1 at 2.89 and 2 at 3.05 Å)", "Se2": "3 In (1 at 2.56 and 2 at 2.92 Å) and 1 Pb at 2.89 Å", "Br": "1 In at 2.57 Å and 1 Pb at 3.36 Å (In–Br–Pb 82°)"}, "shortest_distances_of_other_pairs_Å": {"Pb–In": 3.95, "In–In": 4.0}, "lowest_mixture_of_other_formulas": [{"formula": "PbIn2Se4", "space_group": "Pnma", "share_of_atoms": 0.7, "formation_energy_eV_per_atom": -0.679, "structure_is_by_analogy": true}, {"formula": "PbBr2", "space_group": "Pnma", "share_of_atoms": 0.3, "formation_energy_eV_per_atom": -1.055, "structure_is_from": "the Materials Project"}], "energy_above_that_mixture_meV_per_atom": 72}, "structure": {"cell": {"a": 6.434, "b": 5.83, "c": 8.206, "beta": 97.36}, "sites": [["Pb", "2e", 0.255, 0.25, 0.4092], ["In", "2e", 0.0782, 0.25, 0.8526], ["Se", "2e", 0.8726, 0.25, 0.5606], ["Se", "2e", 0.933, 0.25, 0.1288], ["Br", "2e", 0.4661, 0.25, 0.8057]], "relaxed_in": "r²SCAN+rVV10", "before_relaxation": {"source": "a calculated one from the Alexandria database", "space_group": "P2_1/m", "cell": {"a": 7.07, "b": 5.966, "c": 8.279, "beta": 92.24}, "sites": [["Pb", "2e", 0.2206, 0.25, 0.3927], ["In", "2e", 0.0842, 0.25, 0.8521], ["Se", "2e", 0.8848, 0.25, 0.5802], ["Se", "2e", 0.9306, 0.25, 0.1308], ["Br", "2e", 0.4371, 0.25, 0.7772]]}}, "notes_on_the_results": {"notes": ["DFT reaches this structure both by itself and after a learned potential has taken the relaxation's first steps. No distortion of lower symmetry was looked for, except any that an order of spins or orbitals brings, so the crystal may be unstable against one.", "Through its 4 Se and 1 Br, Pb shares edges with 2 Pb and 3 In, and corners with 2 Pb (Pb–Se–Pb 146°) and 1 In. Through its 4 Se and 1 Br, In shares edges with 3 Pb and 2 In, and corners with 1 Pb and 2 In (In–Se–In 173°).", "The strongest bonds, judged by their lengths, form layers, and the shortest contact between those is Se–Br at 3.50 Å.", "The formation energy is relative to fcc Pb, fcc In, trigonal Se and solid Br₂.", "No moments survive from a start with parallel spins.", "The band gap is indirect, from a point near k = (0, 0.37, 0.5) to a point near k = (0.26, 0, 0.04). The least direct gap lies at a point near k = (0.26, 0, 0.04). Here k is in the reciprocal axes of the conventional cell.", "Spin–orbit coupling narrows the gap in r²SCAN+rVV10 little, if at all. In our tests on such compounds of Pb, Bi or Po, that gap was typically 20 to 30% narrower than HSE06's, which may itself be too wide."]}, "run_times": {"relaxation_and_ground_state": ["The learned potential PET-MAD, first guess at the structure, which DFT may not use (10 atoms): 16 s on 4 vCPUs (AMD EPYC).", "r²SCAN+rVV10 single point, 3 runs (10 atoms): from 15 s (24 k-points) to 45 s (32 k-points, spin-polarised) on 4 vCPUs (Intel Xeon), summing to 1.8 min.", "r²SCAN+rVV10 relaxation, 3 runs (10 atoms): from 12 s (24 k-points, 8 steps) to 18 s (150 k-points, 2 steps) on 16 vCPUs (Intel Xeon), summing to 46 s.", "r²SCAN+rVV10 relaxation (10 atoms, 24 k-points, 5 steps): 20 s on 4 vCPUs (Intel Xeon).", "r²SCAN+rVV10 single point with band energies (10 atoms, 36 k-points, bands at 93 k-points): 12 s on 16 vCPUs (Intel Xeon).", "r²SCAN+rVV10 single point with band energies, 2 runs (10 atoms, 36 k-points): 24 s (bands at 33 k-points) and 26 s (bands at 37 k-points) on 4 vCPUs (Intel Xeon).", "r²SCAN+rVV10+SOC single point with band energies (10 atoms, 24 k-points, bands at 15 k-points): 12 s on 16 vCPUs (Intel Xeon).", "Together these used 31 vCPU-minutes."]}}